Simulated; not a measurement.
{"formula": "BaSr2", "space_group": "Immm", "property": "relaxed structure and formation energy", "method": {"name": "r²SCAN", "program": "dft", "known_error": "On alloys and other crystals with few anions or none in our tests, it missed measured formation enthalpies by 0.05 eV per atom and volumes by 1.5% on average. Its competing phases and elements may have used any of our builds. Put on one zero, their energies agreed within 0.13 meV per atom in nine of ten, but about one magnetic run in fifty ended in another state."}, "notes": ["A learned potential took the relaxation's first steps, and DFT finished it. No distortion of lower symmetry was looked for, except any that an order of spins or orbitals brings, so the crystal may be unstable against one.", "The hull is built from a list of measured and predicted phases of these elements, in the same method. Most of those were relaxed by a learned potential and then loosely by DFT, which in a few left the potential's cell as it was.", "The states at the Fermi level are averaged over about 0.1 eV.", "The formation energy is relative to bcc Ba and fcc Sr (ferromagnetic in r²SCAN, unlike the real metal; the moments lower that metal by about 8 meV per Sr atom)."], "caution": "Some of these results are doubtful; see the notes after them.", "values": {"formation_energy_eV_per_atom": 0.003, "energy_above_hull_meV_per_atom": 14, "cohesive_energy_eV_per_atom": 1.87, "band_gap_eV": 0.0, "states_at_fermi_level_per_eV_per_atom": 1.16, "unenhanced_sommerfeld_coefficient_mJ_per_K2_per_mol_of_atoms": 2.72, "density_g_per_cm3": 2.87, "volume_Å3_per_atom": 60.3, "magnetic_order": "antiferromagnetic", "kind_of_order_is_decided_in_this_method": true, "net_moment_μB_per_formula_unit": 0.0, "dimensions_of_bonding": 3, "is_polar": false, "nearest_neighbours_Å": {"Ba–Sr": 4.35}, "neighbours": {"Ba": "10 Sr (2 at 4.35 and 8 at 4.43 Å) and 2 Ba at 4.37 Å [cuboctahedron]", "Sr": "5 Ba (1 at 4.35 and 4 at 4.43 Å) and 7 Sr (2 at 4.37, 4 at 4.40 and 1 at 4.41 Å) [cuboctahedron]"}, "lowest_mixture_of_other_formulas": [{"formula": "BaSr17", "space_group": "C2/m", "share_of_atoms": 0.657, "formation_energy_eV_per_atom": -0.006, "structure_is_by_analogy": true}, {"formula": "Ba13Sr2", "space_group": "P-1", "share_of_atoms": 0.343, "formation_energy_eV_per_atom": -0.022, "structure_is_from": "Alexandria"}], "energy_above_that_mixture_meV_per_atom": 14}, "structure": {"cell": {"a": 4.37, "b": 6.321, "c": 13.098}, "sites": [["Ba", "2a", 0, 0, 0], ["Sr", "4i", 0, 0, 0.3318]], "relaxed_in": "r²SCAN", "before_relaxation": {"source": "a calculated one from the Alexandria database", "space_group": "Immm", "cell": {"a": 4.344, "b": 6.118, "c": 13.012}, "sites": [["Ba", "2a", 0, 0, 0], ["Sr", "4i", 0, 0, 0.3317]]}}, "notes_on_the_results": {"notes": ["Another structure of this formula, one built by analogy in space group C2/m, lies 10 meV per atom below the crystal. That structure has a formation energy of −0.008 eV per atom and 59.5 Å³ per atom, and is listed with 6 atoms in its primitive cell. On its own mesh of k-points, that structure's gap is zero in r²SCAN.", "Only some starts reach its moments, and DFT often gives such a metal moments that the real one lacks, so this one's may not be real.", "In its magnetic order, a distortion strains the crystal by up to 0.4%, which is averaged out in the structure that is given."]}, "run_times": {"relaxation_and_ground_state": ["The learned potential PET-MAD, first guess at the structure, which DFT may not use (3 atoms): 9 s on 4 vCPUs (Intel Xeon).", "r²SCAN single point, 12 runs: from 5 s (3 atoms, 200 k-points, light settings) to 27 s (6 atoms, 120 k-points, spin-polarised, light settings) on 4 vCPUs (AMD EPYC), summing to 2.4 min.", "r²SCAN relaxation (3 atoms, 240 k-points, 6 steps): 14 s on 4 vCPUs (AMD EPYC).", "r²SCAN relaxation, 3 runs: from 23 s (3 atoms, 1,125 k-points, 6 steps) to 41 s (6 atoms, 288 k-points, spin-polarised, 4 steps) on 16 vCPUs (AMD EPYC), summing to 91 s.", "r²SCAN single point with band energies (6 atoms, 288 k-points, bands at 196 k-points, spin-polarised): 34 s on 16 vCPUs (AMD EPYC).", "Together these used 44 vCPU-minutes."]}}